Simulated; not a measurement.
{"formula": "Hf7ZrO16", "space_group": "P1", "property": "piezoelectric response", "method": {"name": "r²SCAN, from the Berry phases and stresses of strained cells, the Born charges and the vibrations at Γ, at 0 K", "program": "dft", "known_error": "In our tests of r²SCAN on three crystals like wurtzite, d₃₃ was 2 to 20% from the measured one, and a soft crystal's coefficients, or those whose electrons' and atoms' parts largely cancel, can be much further off."}, "notes": ["The coefficients are the independent ones of one domain, in Voigt's notation, with x along a and y in the plane of a and b. e is for a held strain, and d for a free crystal.", "The values leave out spin–orbit coupling.", "The remaining notes are on the crystal's structure and ground state.", "The gap in r²SCAN is typically 20 to 30% too narrow, by our tests."], "values": {"largest_longitudinal_e_C_per_m2": 1.38, "largest_longitudinal_d_pC_per_N": 3.0, "largest_shear_d_pC_per_N": 6.7, "size_of_hydrostatic_d_pC_per_N": 7.1, "largest_longitudinal_g_mV_m_per_N": 15.9, "largest_thickness_coupling_k2_percent": 2.6, "largest_shear_thickness_coupling_k2_percent": 2.0, "largest_clamped_film_e31f_C_per_m2": 1.48, "largest_harvesting_figure_GPa": 10.7, "e_C_per_m2": {"e11": -0.5, "e12": -1.52, "e13": -1.28, "e14": 0.01, "e15": -0.02, "e16": -0.07, "e21": 1.39, "e22": 0.59, "e23": 1.32, "e24": 0.0, "e25": 0.02, "e26": 0.08, "e31": 0.01, "e32": 0.03, "e33": 0.01, "e34": 0.21, "e35": -0.2, "e36": -0.01}, "d_pC_per_N": {"d11": 1.4, "d12": -4.0, "d13": -2.4, "d14": 0.1, "d15": -0.2, "d16": -0.1, "d21": 3.2, "d22": -0.9, "d23": 2.6, "d24": 0.0, "d25": 0.1, "d26": 0.2, "d31": 0.0, "d32": 0.1, "d33": 0.0, "d34": 2.2, "d35": -2.2, "d36": -0.1}}, "structure": {"cell": {"a": 7.137, "b": 7.146, "c": 7.276, "alpha": 119.25, "beta": 119.16, "gamma": 90.33}, "sites": [["Hf", "1a", 0, 0, 0], ["Hf", "1a", 0.0167, 0.0165, 0.4999], ["Hf", "1a", 0.0326, 0.5323, 0.5653], ["Hf", "1a", 0.0493, 0.5493, 0.065], ["Hf", "1a", 0.4997, 0.4991, 0.0001], ["Hf", "1a", 0.5324, 0.0313, 0.5646], ["Hf", "1a", 0.5497, 0.0486, 0.0646], ["Zr", "1a", 0.5174, 0.5161, 0.5013], ["O", "1a", 0.0004, 0.8604, 0.6645], ["O", "1a", 0.1216, 0.3709, 0.7642], ["O", "1a", 0.1782, 0.928, 0.3012], ["O", "1a", 0.1861, 0.5481, 0.398], ["O", "1a", 0.3207, 0.1787, 0.1639], ["O", "1a", 0.3693, 0.7268, 0.8975], ["O", "1a", 0.389, 0.1384, 0.8005], ["O", "1a", 0.4096, 0.6602, 0.2634], ["O", "1a", 0.5011, 0.359, 0.6654], ["O", "1a", 0.6224, 0.8726, 0.7653], ["O", "1a", 0.6784, 0.4272, 0.2992], ["O", "1a", 0.6877, 0.0481, 0.3991], ["O", "1a", 0.8202, 0.6811, 0.1643], ["O", "1a", 0.8688, 0.2279, 0.8988], ["O", "1a", 0.8918, 0.6402, 0.802], ["O", "1a", 0.9104, 0.1598, 0.2646]], "relaxed_in": "r²SCAN", "starting_structure": "an ordered model of a disordered alloy, made by putting other elements into a structure from the Materials Project or the Crystallography Open Database and relaxing it with the learned potential PET-OMat"}, "ground_state": {"method": "r²SCAN", "program": "dft", "energy_above_hull_meV_per_atom": 20, "magnetic_order": "none"}, "notes_on_the_results": {"notes": ["Elastic constants, with the atoms free and no field: C₁₁ = 371, C₁₂ = 176, C₁₃ = 129, C₂₂ = 365, C₂₃ = 129, C₃₃ = 386, C₄₄ = 114, C₅₅ = 114 and C₆₆ = 139 GPa, among others.", "The longitudinal e is largest in size along (x, y, z) = (0.59, −0.62, 0.52), at −1.38 C/m². Of that, +0.19 comes from the electrons with the atoms held, and −1.57 from the atoms' shifts.", "A plate's most nearly longitudinal thickness vibration has a coupling k² of up to 2.6%, with the plate's normal along (x, y, z) = (0.52, −0.55, 0.65). Along it, the static permittivity with the cell held is 21.3, and the stiffness against stretching is 349 GPa. A shear thickness vibration's k² is up to 2.0%, with the normal along (x, y, z) = (−0.71, −0.71, 0.01). Its motion is along (x, y, z) = (−0.70, 0.71, 0.02), with an e of 0.64 C/m² in size and a stiffness at zero field of 95.9 GPa. The static permittivity along that normal is 24.3.", "In a film that its substrate holds in the plane, the transverse coefficient e₃₁,f, which is the charge on its faces for a stretch in the plane, is up to 1.48 C/m² in size, with the film's normal along (x, y, z) = (−0.74, 0.67, 0.00). With that normal, e₃₁,f is +1.48 C/m² for a stretch along (x, y, z) = (0.03, 0.03, 1.00), against +1.11 for one across that. Of the +1.48, +0.54 comes from the electrons with the atoms held, and +0.94 from the atoms' shifts, to which the vibration at 163 cm⁻¹ (46% Hf and 45% O, by kinetic energy) gives +0.60. The harvesting figure e₃₁,f²/ε is up to 10.7 GPa, with the normal along (x, y, z) = (−0.74, 0.67, 0.00), where the film's relative permittivity is 23.1.", "In size, the largest longitudinal d is 3.0 pC/N, along (x, y, z) = (0.46, −0.49, 0.74). The largest voltage coefficient g of a plate with electrodes on its faces, which is d over the free crystal's permittivity, both along its normal, is 15.9 mV m/N, along (x, y, z) = (0.44, −0.46, 0.77). The largest shear coefficient of any cut is 6.7 pC/N in size, with the field along (x, y, z) = (−0.71, −0.71, 0.01), and the shear in a plane that contains the field. The hydrostatic coefficient, which is the polarisation that an equal pressure on all sides gives, is 7.1 pC/N in size."]}, "run_times": {"this_property": ["r²SCAN DFPT Γ-point phonons, permittivity and Born charges with their ground state (24 atoms, 48 k-points, 48-point k-mesh for the density and further k-points of its own for the field's response): 2.4 min on 16 vCPUs (AMD EPYC).", "r²SCAN single point with Berry-phase polarisation, 13 runs (24 atoms, 4×4×4 k-mesh): 39 to 75 s each on 16 vCPUs (AMD EPYC), summing to 14 min.", "Together these used 4.2 vCPU-hours."]}}